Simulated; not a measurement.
{"formula": "MnRhAs", "space_group": "P-62m", "property": "Bader charges", "method": {"name": "r²SCAN, with Bader's analysis of the density", "program": "our DFT code", "known_error": "In our tests on over 100 crystals, our DFT code's and VASP's mean charges of an element differed by 0.01 e in the median, and by about 0.3 e at most, in perchlorates, where our DFT code's match a calculation with all the electrons."}, "notes": ["Sites are numbered by element in the order of the structure's list, and are given only where an element's atoms differ by 0.05 e or more.", "A Bader charge is not an oxidation state: in a salt it's usually smaller, and in an alloy it also counts how the atoms share the space.", "Our own script averages the atoms' charges, and gives any maximum of the density on a bond between two like atoms of a non-metal or metalloid to those atoms.", "Electrons between the atoms, as in an electride, count as an atom's unless the density has a maximum there.", "The remaining notes are on the crystal's structure and ground state.", "r²SCAN can give a metal moments that are too large, or that the real one lacks, and can choose the wrong order.", "r²SCAN's large moments on Mn made several metals' volumes over 5% too large in our tests."], "structure": {"cell": {"a": 6.472, "c": 3.723}, "sites": [["Mn", "3f", 0.4103, 0, 0], ["Rh", "3g", 0.7465, 0, 0.5], ["As", "1a", 0, 0, 0], ["As", "2d", "1/3", "2/3", 0.5]], "relaxed_in": "r²SCAN", "starting_structure": "a measured one from the Crystallography Open Database"}, "values": {"mean_charges_e": {"Mn": 0.97, "Rh": -0.44, "As": -0.52}, "charges_of_unlike_sites_e": {"As1": -0.23, "As2": -0.67}, "mean_basin_volumes_Å3": {"Mn": 11.3, "Rh": 16.7, "As": 17.0}}, "ground_state": {"method": "r²SCAN", "program": "our DFT code", "energy_above_hull_meV_per_atom": 0, "magnetic_order": "antiferromagnetic"}, "run_times": {"this_property": ["Our DFT code, r²SCAN single point with Bader charges (18 atoms, 448 k-points, spin-polarised): 52 s on 16 vCPUs (Intel Xeon)."]}}